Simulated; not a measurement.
{"formula": "Na2PbNpBr8", "space_group": "P2/m", "property": "relaxed structure and formation energy", "method": {"name": "r²SCAN+rVV10", "program": "dft", "known_error": "On compounds of Pa to Cm in our tests, with or without rVV10, it missed over 50 measured formation enthalpies by 0.07 to 0.08 eV per atom and 147 volumes by 2.2% on average."}, "notes": ["A learned potential took the relaxation's first steps, and DFT finished it. No distortion of lower symmetry was looked for, except any that an order of spins or orbitals brings, so the crystal may be unstable against one.", "The values with spin–orbit coupling rest on a further run, with no atom moved and the spins started along c. All the others leave it out. With Pa to Cm we haven't tested the coupling's effect on the formation energy against measurement, and it can differ much between functionals and between programs.", "The hull is built from a list of measured and predicted phases of these elements, in the same method. Most of those were relaxed by a learned potential and then loosely by DFT, which in a few left the potential's cell as it was.", "In our tests the cohesive energies of Th to Cm missed by up to 1 eV per atom.", "Without spin–orbit coupling, which lowers free atoms of Tl, Pb, Bi and Po, the cohesive energy is too high.", "A label such as Br1 counts that element's sites, in the structure's order.", "The formation energy is relative to bcc Na, fcc Pb, α-Np and solid Br₂.", "Our list of phases has no other structure of this formula, so none was compared.", "A partly filled 5f shell has several states in r²SCAN, and a calculation can end in one that is up to 0.1 eV per atom above the lowest, with another gap and another ranking of the magnetic orders.", "The moments on neptunium are the spins alone, without the orbital moment, which opposes the spin and is usually as large or larger. The real moments on neptunium, and their order, may be quite different, or they may vanish.", "Neptunium has no stable isotope, so this crystal is radioactive.", "Its gap is called direct or indirect in the zone of the magnetic cell, which is twice as large as the crystal's primitive cell and folds its bands. r²SCAN puts the filled 5f levels of neptunium too high and the empty ones too low, so the real gap may be much wider than r²SCAN's, as it was by 1.5 to 2 eV in our tests of three dioxides.", "r²SCAN+rVV10 can choose the wrong magnetic order, or give one to a crystal that really has none."], "caution": "Some of these results are doubtful; see the notes after them.", "structure": {"cell": {"a": 6.511, "b": 8.746, "c": 6.987, "beta": 92.02}, "sites": [["Na", "2i", 0, 0.2427, 0], ["Pb", "1g", 0.5, 0, 0.5], ["Np", "1h", 0.5, 0.5, 0.5], ["Br", "2m", 0.2401, 0, 0.1535], ["Br", "2n", 0.2554, 0.5, 0.169], ["Br", "4o", 0.257, 0.2732, 0.6536]], "relaxed_in": "r²SCAN+rVV10", "before_relaxation": {"source": "a calculated one from the Alexandria database", "space_group": "P2/m", "cell": {"a": 6.85, "b": 8.938, "c": 7.131, "beta": 93.61}, "sites": [["Na", "2i", 0, 0.2405, 0], ["Pb", "1g", 0.5, 0, 0.5], ["Np", "1h", 0.5, 0.5, 0.5], ["Br", "2m", 0.2297, 0, 0.1627], ["Br", "2n", 0.2425, 0.5, 0.1834], ["Br", "4o", 0.2802, 0.2748, 0.657]]}}, "values": {"formation_energy_eV_per_atom": -1.493, "energy_above_hull_meV_per_atom": 51, "cohesive_energy_eV_per_atom": 3.34, "band_gap_eV": 0.81, "gap_is_direct": false, "least_direct_gap_eV": 0.83, "density_g_per_cm3": 4.72, "volume_Å3_per_atom": 33.14, "magnetic_order": "antiferromagnetic", "kind_of_order_is_decided_in_this_method": false, "net_moment_μB_per_formula_unit": 0.0, "formation_energy_with_spin_orbit_eV_per_atom": -1.479, "band_gap_with_spin_orbit_eV": 0.87, "dimensions_of_bonding": 3, "is_polar": false, "nearest_neighbours_Å": {"Np–Br": 2.76, "Na–Br": 2.82, "Pb–Br": 2.9}, "neighbours": {"Na": "6 Br (2 at 2.82, 2 at 3.00 and 2 at 3.01 Å) [NaBr₆ octahedron, angles 83 to 97°]", "Pb": "6 Br (2 at 2.90 and 4 at 3.08 Å) [PbBr₆ octahedron, angles 78 to 102°]", "Np": "6 Br (2 at 2.76 and 4 at 2.78 Å) [NpBr₆ octahedron]", "Br1": "2 Na at 2.82 Å and 1 Pb at 2.90 Å", "Br2": "1 Np at 2.76 Å and 2 Na at 3.01 Å", "Br3": "1 Np at 2.78 Å, 1 Na at 3.00 Å and 1 Pb at 3.08 Å"}, "lowest_mixture_of_other_formulas": [{"formula": "Na2NpBr6", "space_group": "P-3m1", "share_of_atoms": 0.75, "formation_energy_eV_per_atom": -1.706, "structure_is_by_analogy": true}, {"formula": "PbBr2", "space_group": "Pnma", "share_of_atoms": 0.25, "formation_energy_eV_per_atom": -1.055, "structure_is_from": "the Materials Project"}], "energy_above_that_mixture_meV_per_atom": 51}, "notes_on_the_results": {"notes": ["The lowest orders that were compared lie within 1 meV per magnetic atom of each other, so in this method the crystal would order only below about 10 K, if at all, unless other pairs of spins couple more strongly.", "Through its 6 Br, Na shares edges with 2 Na, and corners with 4 Pb and 4 Np. Through its 6 Br, Pb shares edges with 2 Np, and corners with 8 Na. Through its 6 Br, Np shares edges with 2 Pb, and corners with 8 Na.", "The magnetic order is undecided, since the lowest states are too close to rank with confidence.", "Spin–orbit coupling changes the gap by at most a third, and on average narrows the direct gaps by under a third of the least one, so the bands are taken not to be inverted by it."]}, "run_times": {"relaxation_and_ground_state": ["The learned potential PET-OMat, first guess at the structure, which DFT may not use (12 atoms): 11 s on 4 vCPUs (AMD EPYC).", "r²SCAN+rVV10 single point, 2 runs (12 atoms): 3.8 min (24 k-points, spin-polarised) and 7.5 min (54 k-points, light settings) on 4 vCPUs (Intel Xeon).", "r²SCAN+rVV10 single point, 17 runs (spin-polarised): from 29 s (12 atoms, 54 k-points, light settings) to 2.0 min (24 atoms, 24 k-points, light settings) on 16 vCPUs, summing to 20 min.", "r²SCAN+rVV10 relaxation (12 atoms, 48 k-points, spin-polarised, 12 steps): 5.2 min on 16 vCPUs (Intel Xeon).", "r²SCAN+rVV10 single point with band energies, 3 runs (24 atoms, spin-polarised): from 2.5 min (16 k-points, bands at 11 k-points) to 5.2 min (54 k-points, bands at 65 k-points) on 16 vCPUs (Intel Xeon), summing to 12 min.", "r²SCAN+rVV10+SOC single point with band energies, 2 runs (24 atoms, 16 k-points): 8.1 min (bands at 11 k-points) and 2.1 h (with a search for the band edges over many further k-points) on 16 vCPUs (Intel Xeon).", "Together these used 46 vCPU-hours."]}}